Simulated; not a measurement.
{"formula": "KPaPuS4", "space_group": "Imma", "property": "effective masses", "method": {"name": "r²SCAN+rVV10 without spin–orbit coupling or phonons, as the bare bands' conductivity masses, averaged over each edge's carriers at 300 K", "program": "The DFT code and BoltzTraP2 26.3.1", "known_error": "Our tests don't cover masses that fail their checks, or that are from a gap under 0.1 eV."}, "notes": ["Values are capped at 50 mₑ. A heavier mass is only rough, and the interpolation's noise can make it far too light.", "In reality an actinide's 5f bands are much changed by spin–orbit coupling and by correlation, which are left out, so the figures for any edge that is made of them are only a rough guide.", "The remaining notes are on the crystal's structure and ground state.", "Few compounds of Pa have been made, so a missing competing phase is likelier than usual.", "A partly filled 5f shell has several states in r²SCAN, and a calculation can end in one that is up to 0.1 eV per atom above the lowest, with another gap and another ranking of the magnetic orders.", "The ground state's moments on protactinium and plutonium are the spins alone, without the orbital moments that spin–orbit coupling brings. The real moments on protactinium and plutonium, and their order, may be quite different, or they may vanish.", "r²SCAN puts the filled 5f levels of protactinium and plutonium too high and the empty ones too low, so the real gap may be much wider than r²SCAN's.", "r²SCAN+rVV10 can choose the wrong magnetic order, or give one to a crystal that really has none."], "caution": "Some of these results are doubtful; see the notes after them.", "values": {"electron_mass_mₑ": null, "hole_mass_mₑ": null}, "structure": {"cell": {"a": 8.415, "b": 8.519, "c": 11.899}, "sites": [["K", "4e", 0, 0.25, 0.6239], ["Pa", "4c", 0.25, 0.25, 0.25], ["Pu", "4a", 0, 0, 0], ["S", "8h", 0, 0.0407, 0.2362], ["S", "8i", 0.2147, 0.25, 0.0224]], "relaxed_in": "r²SCAN+rVV10", "starting_structure": "a calculated one from the Alexandria database"}, "ground_state": {"method": "r²SCAN+rVV10", "program": "dft", "energy_above_hull_meV_per_atom": 106, "magnetic_order": "ferromagnetic", "kind_of_order_is_decided_in_this_method": false}, "notes_on_the_results": {"notes": ["Carrier masses, by BoltzTraP2 on the DFT code's bands in r²SCAN+rVV10 without spin–orbit coupling, whose gap is 0.09 eV. They are averaged over the carriers in all of a band edge's valleys at 300 K, with one relaxation time. Below, k is in the reciprocal axes of the conventional cell. The figures in these notes are only a guide, and aren't given as values.", "Electrons, whose edge lies at the zone-boundary point k = (0, 0, 1): 2.46 mₑ along b, 30.2 along c and 47.0 along a, with a harmonic mean of 6.52. Their density-of-states mass, that of one band with both spins which would hold as many carriers as all their valleys do, is 5.28 mₑ. At the edge's own wavevector, the next band of its spin lies 0.27 eV higher. Among the states within 0.1 eV of the edge, that vertical distance falls to about 0.01 eV. The other spin's edge lies about 0.91 eV higher.", "Holes, whose edge lies at Γ: 9.11 mₑ along a, 22.3 along b and 52 along c, with a harmonic mean of 17.2. Their density-of-states mass, that of one band with both spins which would hold as many carriers as all their valleys do, is 5.35 mₑ. At the edge's own wavevector, the next band of its spin lies 0.11 eV lower. Among the states within 0.1 eV of the edge, that vertical distance falls to zero. The other spin's edge lies about 2.29 eV lower.", "With a gap under 0.1 eV the masses are unsure, since a slight error in the levels could close it, or change a light mass greatly.", "The remaining notes are on the crystal's structure and ground state.", "The magnetic order is undecided, since the lowest states are too close to rank with confidence."]}, "run_times": {"this_property": ["r²SCAN+rVV10 single point with band energies, 5 runs (14 atoms, 6×6×6 k-mesh, spin-polarised): from 65 s (bands at 27 k-points) to 3.5 min (bands at 178 k-points) on 16 vCPUs, summing to 9.7 min.", "BoltzTraP2, band interpolation and Boltzmann transport (14 atoms, 9 bands, 438 irreducible k-points): 6 s on 4 vCPUs (AMD EPYC).", "Together these used 2.6 vCPU-hours."]}}